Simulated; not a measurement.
{"material": "amorphous Ti₀.₆Hf₀.₄O₂ on GaN", "family": "amorphous insulators on GaN and silicon carbide", "design": {"channel": "GaN", "host": "Ti", "guest": "Hf", "share": 0.4, "nitrogen": 0}, "what": "one periodic stack of amorphous Ti₀.₆Hf₀.₄O₂ and GaN(0001), with two interfaces", "formula": "Ga120Hf14Ti21H18N120O79", "method": "Quenched from the melt with the learned potential PET-MAD, and partly relaxed in r²SCAN with the channel's inner planes held. The barriers use this stack's line-up, HSE06 edges for the channel, and dielectric-dependent PBE0 edges for the vibrating glass. The channel is two mirrored halves, whose backs are capped with hydrogen and face each other across a gap.", "check_against_measurements": {"summary": "Barriers for holes were compared with 18 photoemission values from three groups, mostly of simple oxides on GaN. A change of insulator within one group's values was 0.63 eV off, against 1.03 eV for predicting no change, but among the metal oxides alone it was hardly better than predicting no change. Barriers for electrons failed the same check (1.6 eV off, no better than no change), and oxynitrides, the interface's own dipole and the other properties are unchecked.", "properties": {"barrier for holes": {"bar": "missed, with an error in a change of 0.63 eV, where 0.5 was allowed and predicting no change gives 1.03", "least_change_taken_as_resolved": "0.65 eV"}}, "failed": {"barrier for electrons": "an error in a change of 1.63 eV, against a bar of 0.50 and 1.60 for predicting no change"}}, "known_limit": "Against 12 measured cases on GaN and SiC, ten of this method's conduction edges were within about 0.8 eV, as often high as low. MgO's was about 3 eV too low, and that of an oxide of Al and Ti 1.5 eV too high. So a change in the barrier for electrons between insulators was no better than predicting none.", "caveats": ["By our own rule, a cell is partly crystallised if its cations' strongest Bragg peak is over half a perfect crystal's. Glassy ones have 0.15 to 0.4 of it, and some lie between.", "The hybrid's gaps of these glasses can miss those of real films by about 2 eV either way. Silica's is 9.9 eV against a measured 8.9 (Afanas'ev and Stesmans, 2000), and MgO's barriers on GaN are 2.3 eV for holes and 0.1 for electrons, against a measured 1.2 and 2.8 (Supardan and colleagues, 2019)."], "against_photoemission": "This very pair wasn't compared. In the check's TiO₂ on GaN, the insulator's conduction edge over the channel's valence edge is 0.53 eV above one group's measured value, and the barrier for holes is 0.34 eV above one group's measured value. This design may miss by another amount.", "quench_ps": 13.8, "partly_crystallised": false, "strongest_bragg_peak_of_the_cations": 0.272, "barriers_ev": {"electrons": 0.834, "holes": 0.927}, "r2scan_gap_at_one_k_point_ev": 2.152, "largest_force_left_ev_angstrom": 0.095, "structure_from_learned_potential": {"lattice_angstrom": [[9.567, 5.524, 0.0], [-9.567, 5.524, 0.0], [0.0, 0.0, 43.798]], "sites_fractional": [["Ga", 0.0025, 0.5059, 0.6418], ["Ga", 0.164, 0.8357, 0.6404], ["Ga", 0.9987, 0.0024, 0.6407], ["Ga", 0.1606, 0.3308, 0.6397], ["Ga", 0.3278, 0.6675, 0.6403], ["Ga", 0.3282, 0.1691, 0.6419], ["Ga", 0.4974, 0.5017, 0.641], ["Ga", 0.6587, 0.8328, 0.6383], ["Ga", 0.492, 0.9965, 0.6369], ["Ga", 0.6609, 0.3329, 0.64], ["Ga", 0.8241, 0.6664, 0.642], ["Ga", 0.8283, 0.1661, 0.6386], ["N", 0.1647, 0.6707, 0.6252], ["N", 0.3296, 0.0047, 0.6253], ["N", 0.1632, 0.1669, 0.6248], ["N", 0.3291, 0.5001, 0.6266], ["N", 0.493, 0.8309, 0.624], ["N", 0.4959, 0.3341, 0.6261], ["N", 0.6608, 0.6664, 0.6252], ["N", 0.8298, 0.9995, 0.6259], ["N", 0.6622, 0.1671, 0.6253], ["N", 0.8313, 0.5013, 0.6279], ["N", 0.992, 0.8311, 0.6269], ["N", 0.9952, 0.3354, 0.6263], ["Ga", 0.1667, 0.6675, 0.5812], ["Ga", 0.3322, 0.001, 0.5811], ["Ga", 0.1667, 0.1665, 0.5811], ["Ga", 0.3333, 0.5003, 0.5817], ["Ga", 0.4988, 0.8324, 0.5803], ["Ga", 0.4988, 0.333, 0.5816], ["Ga", 0.666, 0.666, 0.5811], ["Ga", 0.8335, 0.9998, 0.5811], ["Ga", 0.6663, 0.1672, 0.5808], ["Ga", 0.8337, 0.5006, 0.5822], ["Ga", 0.9987, 0.8328, 0.582], ["Ga", 0.9999, 0.3343, 0.5814], ["N", 0.0, 0.5, 0.5667], ["N", 0.1667, 0.8333, 0.5667], ["N", 0.0, 0.0, 0.5667], ["N", 0.1667, 0.3333, 0.5667], ["N", 0.3333, 0.6667, 0.5667], ["N", 0.3333, 0.1667, 0.5667], ["N", 0.5, 0.5, 0.5667], ["N", 0.6667, 0.8333, 0.5667], ["N", 0.5, 0.0, 0.5667], ["N", 0.6667, 0.3333, 0.5667], ["N", 0.8333, 0.6667, 0.5667], ["N", 0.8333, 0.1667, 0.5667], ["Ga", 0.0, 0.5, 0.522], ["Ga", 0.1667, 0.8333, 0.522], ["Ga", 0.0, 0.0, 0.522], ["Ga", 0.1667, 0.3333, 0.522], ["Ga", 0.3333, 0.6667, 0.522], ["Ga", 0.3333, 0.1667, 0.522], ["Ga", 0.5, 0.5, 0.522], ["Ga", 0.6667, 0.8333, 0.522], ["Ga", 0.5, 0.0, 0.522], ["Ga", 0.6667, 0.3333, 0.522], ["Ga", 0.8333, 0.6667, 0.522], ["Ga", 0.8333, 0.1667, 0.522], ["N", 0.1667, 0.6667, 0.5074], ["N", 0.3333, 1.0, 0.5074], ["N", 0.1667, 0.1667, 0.5074], ["N", 0.3333, 0.5, 0.5074], ["N", 0.5, 0.8333, 0.5074], ["N", 0.5, 0.3333, 0.5074], ["N", 0.6667, 0.6667, 0.5074], ["N", 0.8333, 1.0, 0.5074], ["N", 0.6667, 0.1667, 0.5074], ["N", 0.8333, 0.5, 0.5074], ["N", 0.0, 0.8333, 0.5074], ["N", 1.0, 0.3333, 0.5074], ["Ga", 0.1667, 0.6667, 0.4627], ["Ga", 0.3333, 1.0, 0.4627], ["Ga", 0.1667, 0.1667, 0.4627], ["Ga", 0.3333, 0.5, 0.4627], ["Ga", 0.5, 0.8333, 0.4627], ["Ga", 0.5, 0.3333, 0.4627], ["Ga", 0.6667, 0.6667, 0.4627], ["Ga", 0.8333, 1.0, 0.4627], ["Ga", 0.6667, 0.1667, 0.4627], ["Ga", 0.8333, 0.5, 0.4627], ["Ga", 0.0, 0.8333, 0.4627], ["Ga", 1.0, 0.3333, 0.4627], ["N", 0.0, 0.5, 0.4481], ["N", 0.1667, 0.8333, 0.4481], ["N", 0.0, 0.0, 0.4481], ["N", 0.1667, 0.3333, 0.4481], ["N", 0.3333, 0.6667, 0.4481], ["N", 0.3333, 0.1667, 0.4481], ["N", 0.5, 0.5, 0.4481], ["N", 0.6667, 0.8333, 0.4481], ["N", 0.5, 0.0, 0.4481], ["N", 0.6667, 0.3333, 0.4481], ["N", 0.8333, 0.6667, 0.4481], ["N", 0.8333, 0.1667, 0.4481], ["Ga", 0.0, 0.5, 0.4034], ["Ga", 0.1667, 0.8333, 0.4034], ["Ga", 0.0, 0.0, 0.4034], ["Ga", 0.1667, 0.3333, 0.4034], ["Ga", 0.3333, 0.6667, 0.4034], ["Ga", 0.3333, 0.1667, 0.4034], ["Ga", 0.5, 0.5, 0.4034], ["Ga", 0.6667, 0.8333, 0.4034], ["Ga", 0.5, 0.0, 0.4034], ["Ga", 0.6667, 0.3333, 0.4034], ["Ga", 0.8333, 0.6667, 0.4034], ["Ga", 0.8333, 0.1667, 0.4034], ["N", 0.1667, 0.6667, 0.3888], ["N", 0.3333, 1.0, 0.3888], ["N", 0.1667, 0.1667, 0.3888], ["N", 0.3333, 0.5, 0.3888], ["N", 0.5, 0.8333, 0.3888], ["N", 0.5, 0.3333, 0.3888], ["N", 0.6667, 0.6667, 0.3888], ["N", 0.8333, 1.0, 0.3888], ["N", 0.6667, 0.1667, 0.3888], ["N", 0.8333, 0.5, 0.3888], ["N", 0.0, 0.8333, 0.3888], ["N", 1.0, 0.3333, 0.3888], ["H", 0.3333, 1.0, 0.3655], ["H", 0.1667, 0.1667, 0.3655], ["H", 0.3333, 0.5, 0.3655], ["H", 0.5, 0.8333, 0.3655], ["H", 0.6667, 0.6667, 0.3655], ["H", 0.6667, 0.1667, 0.3655], ["H", 0.8333, 0.5, 0.3655], ["H", 0.0, 0.8333, 0.3655], ["H", 1.0, 0.3333, 0.3655], ["Ga", 0.9987, 0.5032, 0.0014], ["Ga", 0.16, 0.831, 0.9996], ["Ga", 0.0019, 0.0021, 0.0008], ["Ga", 0.1694, 0.3331, 0.0014], ["Ga", 0.3336, 0.667, 0.0015], ["Ga", 0.3303, 0.1651, 0.997], ["Ga", 0.5021, 0.5018, 0.0011], ["Ga", 0.6697, 0.8407, 0.0011], ["Ga", 0.5012, 0.0028, 0.9994], ["Ga", 0.6665, 0.3354, 0.0], ["Ga", 0.8302, 0.6664, 0.0004], ["Ga", 0.8386, 0.1722, 0.0008], ["N", 0.167, 0.6689, 0.0147], ["N", 0.331, 0.9985, 0.0126], ["N", 0.1708, 0.1676, 0.0152], ["N", 0.336, 0.5013, 0.016], ["N", 0.4996, 0.8369, 0.0145], ["N", 0.4967, 0.331, 0.0139], ["N", 0.6663, 0.6713, 0.0145], ["N", 0.8379, 0.0061, 0.0155], ["N", 0.6678, 0.169, 0.0145], ["N", 0.8296, 0.5001, 0.0156], ["N", 0.9958, 0.8319, 0.0153], ["N", 0.0039, 0.3379, 0.0148], ["Ga", 0.1668, 0.6673, 0.0593], ["Ga", 0.333, 0.0001, 0.0583], ["Ga", 0.168, 0.1668, 0.0593], ["Ga", 0.3338, 0.5, 0.0598], ["Ga", 0.5, 0.8341, 0.0592], ["Ga", 0.4989, 0.3322, 0.0588], ["Ga", 0.6669, 0.6674, 0.0593], ["Ga", 0.8346, 0.0011, 0.0596], ["Ga", 0.6669, 0.167, 0.0591], ["Ga", 0.8325, 0.4999, 0.0596], ["Ga", 0.9994, 0.833, 0.0594], ["Ga", 0.0007, 0.3339, 0.0594], ["N", 0.0, 0.5, 0.0739], ["N", 0.1667, 0.8333, 0.0739], ["N", 0.0, 0.0, 0.0739], ["N", 0.1667, 0.3333, 0.0739], ["N", 0.3333, 0.6667, 0.0739], ["N", 0.3333, 0.1667, 0.0739], ["N", 0.5, 0.5, 0.0739], ["N", 0.6667, 0.8333, 0.0739], ["N", 0.5, 0.0, 0.0739], ["N", 0.6667, 0.3333, 0.0739], ["N", 0.8333, 0.6667, 0.0739], ["N", 0.8333, 0.1667, 0.0739], ["Ga", 0.0, 0.5, 0.1186], ["Ga", 0.1667, 0.8333, 0.1186], ["Ga", 0.0, 0.0, 0.1186], ["Ga", 0.1667, 0.3333, 0.1186], ["Ga", 0.3333, 0.6667, 0.1186], ["Ga", 0.3333, 0.1667, 0.1186], ["Ga", 0.5, 0.5, 0.1186], ["Ga", 0.6667, 0.8333, 0.1186], ["Ga", 0.5, 0.0, 0.1186], ["Ga", 0.6667, 0.3333, 0.1186], ["Ga", 0.8333, 0.6667, 0.1186], ["Ga", 0.8333, 0.1667, 0.1186], ["N", 0.1667, 0.6667, 0.1332], ["N", 0.3333, 1.0, 0.1332], ["N", 0.1667, 0.1667, 0.1332], ["N", 0.3333, 0.5, 0.1332], ["N", 0.5, 0.8333, 0.1332], ["N", 0.5, 0.3333, 0.1332], ["N", 0.6667, 0.6667, 0.1332], ["N", 0.8333, 1.0, 0.1332], ["N", 0.6667, 0.1667, 0.1332], ["N", 0.8333, 0.5, 0.1332], ["N", 0.0, 0.8333, 0.1332], ["N", 1.0, 0.3333, 0.1332], ["Ga", 0.1667, 0.6667, 0.1779], ["Ga", 0.3333, 1.0, 0.1779], ["Ga", 0.1667, 0.1667, 0.1779], ["Ga", 0.3333, 0.5, 0.1779], ["Ga", 0.5, 0.8333, 0.1779], ["Ga", 0.5, 0.3333, 0.1779], ["Ga", 0.6667, 0.6667, 0.1779], ["Ga", 0.8333, 1.0, 0.1779], ["Ga", 0.6667, 0.1667, 0.1779], ["Ga", 0.8333, 0.5, 0.1779], ["Ga", 0.0, 0.8333, 0.1779], ["Ga", 1.0, 0.3333, 0.1779], ["N", 0.0, 0.5, 0.1925], ["N", 0.1667, 0.8333, 0.1925], ["N", 0.0, 0.0, 0.1925], ["N", 0.1667, 0.3333, 0.1925], ["N", 0.3333, 0.6667, 0.1925], ["N", 0.3333, 0.1667, 0.1925], ["N", 0.5, 0.5, 0.1925], ["N", 0.6667, 0.8333, 0.1925], ["N", 0.5, 0.0, 0.1925], ["N", 0.6667, 0.3333, 0.1925], ["N", 0.8333, 0.6667, 0.1925], ["N", 0.8333, 0.1667, 0.1925], ["Ga", 0.0, 0.5, 0.2372], ["Ga", 0.1667, 0.8333, 0.2372], ["Ga", 0.0, 0.0, 0.2372], ["Ga", 0.1667, 0.3333, 0.2372], ["Ga", 0.3333, 0.6667, 0.2372], ["Ga", 0.3333, 0.1667, 0.2372], ["Ga", 0.5, 0.5, 0.2372], ["Ga", 0.6667, 0.8333, 0.2372], ["Ga", 0.5, 0.0, 0.2372], ["Ga", 0.6667, 0.3333, 0.2372], ["Ga", 0.8333, 0.6667, 0.2372], ["Ga", 0.8333, 0.1667, 0.2372], ["N", 0.1667, 0.6667, 0.2518], ["N", 0.3333, 1.0, 0.2518], ["N", 0.1667, 0.1667, 0.2518], ["N", 0.3333, 0.5, 0.2518], ["N", 0.5, 0.8333, 0.2518], ["N", 0.5, 0.3333, 0.2518], ["N", 0.6667, 0.6667, 0.2518], ["N", 0.8333, 1.0, 0.2518], ["N", 0.6667, 0.1667, 0.2518], ["N", 0.8333, 0.5, 0.2518], ["N", 0.0, 0.8333, 0.2518], ["N", 1.0, 0.3333, 0.2518], ["H", 0.3333, 1.0, 0.2751], ["H", 0.1667, 0.1667, 0.2751], ["H", 0.3333, 0.5, 0.2751], ["H", 0.5, 0.8333, 0.2751], ["H", 0.6667, 0.6667, 0.2751], ["H", 0.6667, 0.1667, 0.2751], ["H", 0.8333, 0.5, 0.2751], ["H", 0.0, 0.8333, 0.2751], ["H", 1.0, 0.3333, 0.2751], ["O", 0.3697, 0.7762, 0.8975], ["Ti", 0.3941, 0.2338, 0.8734], ["Hf", 0.1608, 0.9976, 0.7083], ["O", 0.7248, 0.0374, 0.8153], ["Ti", 0.1341, 0.4865, 0.8175], ["O", 0.5082, 0.6943, 0.8527], ["O", 0.5325, 0.0367, 0.956], ["O", 0.1412, 0.1805, 0.734], ["O", 0.2114, 0.7405, 0.8542], ["O", 0.045, 0.8657, 0.8397], ["O", 0.2285, 0.1966, 0.8934], ["O", 0.8089, 0.1572, 0.6818], ["O", 0.0606, 0.1467, 0.8335], ["O", 0.4143, 0.4731, 0.7845], ["O", 0.4931, 0.4816, 0.6834], ["O", 0.3244, 0.765, 0.736], ["Ti", 0.3311, 0.934, 0.8732], ["O", 0.8063, 0.3193, 0.7865], ["Ti", 0.6596, 0.5162, 0.928], ["O", 0.7307, 0.5828, 0.839], ["Ti", 0.5075, 0.7231, 0.8922], ["O", 0.3068, 0.1815, 0.6837], ["O", 0.293, 0.5059, 0.731], ["Ti", 0.975, 0.6812, 0.9339], ["Ti", 0.6594, 0.4839, 0.7096], ["O", 0.0819, 0.3523, 0.7905], ["O", 0.339, 0.6417, 0.9602], ["Hf", 0.0645, 0.245, 0.8764], ["Hf", 0.6769, 0.1341, 0.8662], ["O", 0.6471, 0.3341, 0.9573], ["O", 0.9952, 0.5305, 0.8254], ["Hf", 0.4146, 0.6402, 0.7681], ["O", 0.5875, 0.7243, 0.7992], ["O", 0.2349, 0.8693, 0.7874], ["Ti", 0.3724, 0.941, 0.7605], ["O", 0.9696, 0.51, 0.9604], ["Hf", 0.0716, 0.1678, 0.7824], ["O", 0.8403, 0.1946, 0.9581], ["Ti", 0.8131, 0.8647, 0.8963], ["O", 0.0162, 0.8331, 0.734], ["Hf", 0.1212, 0.0192, 0.9229], ["O", 0.3507, 0.5467, 0.9028], ["O", 0.1088, 0.8033, 0.9585], ["O", 0.3401, 0.1395, 0.9533], ["Ti", 0.9042, 0.3892, 0.7494], ["O", 0.0345, 0.02, 0.9606], ["Ti", 0.9104, 0.6656, 0.7487], ["O", 0.0466, 0.5849, 0.7464], ["Ti", 0.9528, 0.9555, 0.8305], ["O", 0.177, 0.873, 0.6807], ["O", 0.6765, 0.2917, 0.8478], ["Ti", 0.7181, 0.7783, 0.7117], ["O", 0.9141, 0.6544, 0.7896], ["O", 0.4808, 0.1091, 0.894], ["O", 0.5066, 0.5056, 0.9579], ["O", 0.8791, 0.2049, 0.864], ["Hf", 0.097, 0.7483, 0.8174], ["O", 0.8318, 0.9457, 0.7226], ["O", 0.6015, 0.4095, 0.7964], ["O", 0.7959, 0.8667, 0.8563], ["Ti", 0.5718, 0.8674, 0.8209], ["Hf", 0.7764, 0.4495, 0.8196], ["O", 0.6447, 0.312, 0.6832], ["Hf", 0.6896, 0.1019, 0.7726], ["O", 0.5019, 0.8883, 0.7843], ["O", 0.3296, 0.6819, 0.6828], ["O", 0.0527, 0.5474, 0.6822], ["O", 0.5184, 0.3464, 0.9094], ["Ti", 0.4739, 0.8266, 0.706], ["O", 0.8068, 0.4788, 0.7295], ["Ti", 0.1603, 0.5677, 0.7142], ["O", 0.0211, 0.3664, 0.7234], ["Ti", 0.2068, 0.6111, 0.8863], ["O", 0.6664, 0.9204, 0.9021], ["O", 0.6519, 0.6717, 0.9069], ["O", 0.8067, 0.5018, 0.9125], ["O", 0.9463, 0.8146, 0.9112], ["O", 0.1513, 0.3198, 0.6817], ["Hf", 0.8968, 0.3736, 0.9266], ["O", 0.9657, 0.0499, 0.9005], ["O", 0.2193, 0.925, 0.9029], ["O", 0.7203, 0.6374, 0.7383], ["Hf", 0.9648, 0.1558, 0.7115], ["O", 0.8072, 0.6402, 0.9581], ["Hf", 0.4408, 0.2605, 0.7731], ["O", 0.2543, 0.1828, 0.7883], ["O", 0.489, 0.3592, 0.7321], ["O", 0.5541, 0.7474, 0.7327], ["O", 0.5038, 0.9872, 0.679], ["O", 0.3234, 0.0503, 0.7384], ["Ti", 0.6876, 0.0336, 0.9393], ["O", 0.5086, 0.9478, 0.8512], ["O", 0.6247, 0.8165, 0.6798], ["O", 0.5141, 0.1254, 0.7791], ["Ti", 0.6492, 0.1519, 0.6987], ["O", 0.8892, 0.1487, 0.7566], ["O", 0.0664, 0.6073, 0.9068], ["Ti", 0.5077, 0.189, 0.9339], ["O", 0.72, 0.1955, 0.9112], ["O", 0.6881, 0.8994, 0.9613], ["Hf", 0.5481, 0.5433, 0.8227], ["O", 0.2022, 0.3406, 0.9601], ["O", 0.1742, 0.4548, 0.8564], ["Hf", 0.3164, 0.3547, 0.7081], ["O", 0.0595, 0.3697, 0.9097], ["O", 0.0142, 0.0284, 0.6824], ["O", 0.9411, 0.9618, 0.7907], ["O", 0.7359, 0.2376, 0.7334], ["O", 0.2731, 0.6355, 0.7991], ["O", 0.4258, 0.3744, 0.8494], ["Ti", 0.3392, 0.4954, 0.9439], ["O", 0.5651, 0.9999, 0.7315], ["O", 0.7694, 0.6487, 0.6833], ["O", 0.33, 0.0716, 0.8499]]}, "structure_after_r2scan": {"lattice_angstrom": [[9.567, 5.524, 0.0], [-9.567, 5.524, 0.0], [0.0, 0.0, 43.798]], "sites_fractional": [["Ga", 0.0055, 0.5056, 0.6419], ["Ga", 0.167, 0.8364, 0.6408], ["Ga", 0.0027, 0.0034, 0.6412], ["Ga", 0.1641, 0.3317, 0.6403], ["Ga", 0.3307, 0.6683, 0.6406], ["Ga", 0.3315, 0.1703, 0.642], ["Ga", 0.5001, 0.5022, 0.6412], ["Ga", 0.6616, 0.8331, 0.6384], ["Ga", 0.495, 0.9974, 0.6375], ["Ga", 0.6641, 0.3331, 0.6405], ["Ga", 0.8268, 0.6667, 0.642], ["Ga", 0.8322, 0.1665, 0.6389], ["N", 0.1675, 0.6713, 0.6254], ["N", 0.3326, 0.0055, 0.6256], ["N", 0.1665, 0.1681, 0.6251], ["N", 0.332, 0.501, 0.6269], ["N", 0.4957, 0.8319, 0.6242], ["N", 0.4995, 0.3351, 0.6264], ["N", 0.6633, 0.6667, 0.6253], ["N", 0.8332, 0.9998, 0.6262], ["N", 0.6656, 0.1677, 0.6256], ["N", 0.834, 0.5015, 0.628], ["N", 0.9953, 0.832, 0.6272], ["N", 0.9986, 0.3354, 0.6264], ["Ga", 0.1671, 0.6677, 0.5814], ["Ga", 0.3327, 0.0012, 0.5813], ["Ga", 0.167, 0.1668, 0.5813], ["Ga", 0.3335, 0.5003, 0.5819], ["Ga", 0.499, 0.8325, 0.5805], ["Ga", 0.4993, 0.3331, 0.5817], ["Ga", 0.6662, 0.666, 0.5811], ["Ga", 0.834, 0.9999, 0.5813], ["Ga", 0.6666, 0.1672, 0.581], ["Ga", 0.834, 0.5006, 0.5823], ["Ga", 0.9991, 0.833, 0.5821], ["Ga", 0.0005, 0.3343, 0.5815], ["N", 0.0, 0.5, 0.5667], ["N", 0.1667, 0.8333, 0.5667], ["N", 0.0, 0.0, 0.5667], ["N", 0.1667, 0.3333, 0.5667], ["N", 0.3333, 0.6667, 0.5667], ["N", 0.3333, 0.1667, 0.5667], ["N", 0.5, 0.5, 0.5667], ["N", 0.6667, 0.8333, 0.5667], ["N", 0.5, 0.0, 0.5667], ["N", 0.6667, 0.3333, 0.5667], ["N", 0.8333, 0.6667, 0.5667], ["N", 0.8333, 0.1667, 0.5667], ["Ga", 0.0, 0.5, 0.522], ["Ga", 0.1667, 0.8333, 0.522], ["Ga", 0.0, 0.0, 0.522], ["Ga", 0.1667, 0.3333, 0.522], ["Ga", 0.3333, 0.6667, 0.522], ["Ga", 0.3333, 0.1667, 0.522], ["Ga", 0.5, 0.5, 0.522], ["Ga", 0.6667, 0.8333, 0.522], ["Ga", 0.5, 0.0, 0.522], ["Ga", 0.6667, 0.3333, 0.522], ["Ga", 0.8333, 0.6667, 0.522], ["Ga", 0.8333, 0.1667, 0.522], ["N", 0.1667, 0.6667, 0.5074], ["N", 0.3333, 1.0, 0.5074], ["N", 0.1667, 0.1667, 0.5074], ["N", 0.3333, 0.5, 0.5074], ["N", 0.5, 0.8333, 0.5074], ["N", 0.5, 0.3333, 0.5074], ["N", 0.6667, 0.6667, 0.5074], ["N", 0.8333, 1.0, 0.5074], ["N", 0.6667, 0.1667, 0.5074], ["N", 0.8333, 0.5, 0.5074], ["N", 0.0, 0.8333, 0.5074], ["N", 1.0, 0.3333, 0.5074], ["Ga", 0.1667, 0.6667, 0.4627], ["Ga", 0.3333, 1.0, 0.4627], ["Ga", 0.1667, 0.1667, 0.4627], ["Ga", 0.3333, 0.5, 0.4627], ["Ga", 0.5, 0.8333, 0.4627], ["Ga", 0.5, 0.3333, 0.4627], ["Ga", 0.6667, 0.6667, 0.4627], ["Ga", 0.8333, 1.0, 0.4627], ["Ga", 0.6667, 0.1667, 0.4627], ["Ga", 0.8333, 0.5, 0.4627], ["Ga", 0.0, 0.8333, 0.4627], ["Ga", 1.0, 0.3333, 0.4627], ["N", 0.0, 0.5, 0.4481], ["N", 0.1667, 0.8333, 0.4481], ["N", 0.0, 0.0, 0.4481], ["N", 0.1667, 0.3333, 0.4481], ["N", 0.3333, 0.6667, 0.4481], ["N", 0.3333, 0.1667, 0.4481], ["N", 0.5, 0.5, 0.4481], ["N", 0.6667, 0.8333, 0.4481], ["N", 0.5, 0.0, 0.4481], ["N", 0.6667, 0.3333, 0.4481], ["N", 0.8333, 0.6667, 0.4481], ["N", 0.8333, 0.1667, 0.4481], ["Ga", 0.0, 0.5, 0.4034], ["Ga", 0.1667, 0.8333, 0.4034], ["Ga", 0.0, 0.0, 0.4034], ["Ga", 0.1667, 0.3333, 0.4034], ["Ga", 0.3333, 0.6667, 0.4034], ["Ga", 0.3333, 0.1667, 0.4034], ["Ga", 0.5, 0.5, 0.4034], ["Ga", 0.6667, 0.8333, 0.4034], ["Ga", 0.5, 0.0, 0.4034], ["Ga", 0.6667, 0.3333, 0.4034], ["Ga", 0.8333, 0.6667, 0.4034], ["Ga", 0.8333, 0.1667, 0.4034], ["N", 0.1667, 0.6667, 0.3888], ["N", 0.3333, 1.0, 0.3888], ["N", 0.1667, 0.1667, 0.3888], ["N", 0.3333, 0.5, 0.3888], ["N", 0.5, 0.8333, 0.3888], ["N", 0.5, 0.3333, 0.3888], ["N", 0.6667, 0.6667, 0.3888], ["N", 0.8333, 1.0, 0.3888], ["N", 0.6667, 0.1667, 0.3888], ["N", 0.8333, 0.5, 0.3888], ["N", 0.0, 0.8333, 0.3888], ["N", 1.0, 0.3333, 0.3888], ["H", 0.3333, 1.0, 0.3655], ["H", 0.1667, 0.1667, 0.3655], ["H", 0.3333, 0.5, 0.3655], ["H", 0.5, 0.8333, 0.3655], ["H", 0.6667, 0.6667, 0.3655], ["H", 0.6667, 0.1667, 0.3655], ["H", 0.8333, 0.5, 0.3655], ["H", 0.0, 0.8333, 0.3655], ["H", 1.0, 0.3333, 0.3655], ["Ga", 0.9996, 0.4991, 0.0002], ["Ga", 0.1617, 0.8279, 0.9993], ["Ga", 0.0036, 0.9985, 0.0012], ["Ga", 0.1723, 0.3286, 0.002], ["Ga", 0.3316, 0.6606, 0.0006], ["Ga", 0.3313, 0.1628, 0.9965], ["Ga", 0.501, 0.4986, 0.9991], ["Ga", 0.6703, 0.8369, 0.0009], ["Ga", 0.503, 0.0008, 0.9995], ["Ga", 0.667, 0.3342, 0.0006], ["Ga", 0.8327, 0.6642, 0.0003], ["Ga", 0.8426, 0.1707, 0.0002], ["N", 0.1669, 0.6648, 0.0144], ["N", 0.3327, 0.9965, 0.0126], ["N", 0.1715, 0.1624, 0.0159], ["N", 0.3377, 0.499, 0.016], ["N", 0.4987, 0.8322, 0.0138], ["N", 0.4966, 0.3293, 0.0137], ["N", 0.6669, 0.6673, 0.0139], ["N", 0.8385, 0.003, 0.0152], ["N", 0.6714, 0.168, 0.0142], ["N", 0.8326, 0.4981, 0.0153], ["N", 0.9977, 0.8281, 0.0154], ["N", 0.0067, 0.3358, 0.0145], ["Ga", 0.1667, 0.6666, 0.059], ["Ga", 0.3329, 1.0, 0.0581], ["Ga", 0.1681, 0.166, 0.0595], ["Ga", 0.3344, 0.5, 0.0596], ["Ga", 0.4994, 0.8332, 0.0589], ["Ga", 0.4983, 0.3323, 0.0585], ["Ga", 0.6665, 0.6664, 0.0589], ["Ga", 0.8346, 0.0008, 0.0594], ["Ga", 0.6675, 0.1671, 0.059], ["Ga", 0.8331, 0.4999, 0.0594], ["Ga", 0.9996, 0.8324, 0.0594], ["Ga", 0.001, 0.3339, 0.0592], ["N", 0.0, 0.5, 0.0739], ["N", 0.1667, 0.8333, 0.0739], ["N", 0.0, 0.0, 0.0739], ["N", 0.1667, 0.3333, 0.0739], ["N", 0.3333, 0.6667, 0.0739], ["N", 0.3333, 0.1667, 0.0739], ["N", 0.5, 0.5, 0.0739], ["N", 0.6667, 0.8333, 0.0739], ["N", 0.5, 0.0, 0.0739], ["N", 0.6667, 0.3333, 0.0739], ["N", 0.8333, 0.6667, 0.0739], ["N", 0.8333, 0.1667, 0.0739], ["Ga", 0.0, 0.5, 0.1186], ["Ga", 0.1667, 0.8333, 0.1186], ["Ga", 0.0, 0.0, 0.1186], ["Ga", 0.1667, 0.3333, 0.1186], ["Ga", 0.3333, 0.6667, 0.1186], ["Ga", 0.3333, 0.1667, 0.1186], ["Ga", 0.5, 0.5, 0.1186], ["Ga", 0.6667, 0.8333, 0.1186], ["Ga", 0.5, 0.0, 0.1186], ["Ga", 0.6667, 0.3333, 0.1186], ["Ga", 0.8333, 0.6667, 0.1186], ["Ga", 0.8333, 0.1667, 0.1186], ["N", 0.1667, 0.6667, 0.1332], ["N", 0.3333, 1.0, 0.1332], ["N", 0.1667, 0.1667, 0.1332], ["N", 0.3333, 0.5, 0.1332], ["N", 0.5, 0.8333, 0.1332], ["N", 0.5, 0.3333, 0.1332], ["N", 0.6667, 0.6667, 0.1332], ["N", 0.8333, 1.0, 0.1332], ["N", 0.6667, 0.1667, 0.1332], ["N", 0.8333, 0.5, 0.1332], ["N", 0.0, 0.8333, 0.1332], ["N", 1.0, 0.3333, 0.1332], ["Ga", 0.1667, 0.6667, 0.1779], ["Ga", 0.3333, 1.0, 0.1779], ["Ga", 0.1667, 0.1667, 0.1779], ["Ga", 0.3333, 0.5, 0.1779], ["Ga", 0.5, 0.8333, 0.1779], ["Ga", 0.5, 0.3333, 0.1779], ["Ga", 0.6667, 0.6667, 0.1779], ["Ga", 0.8333, 1.0, 0.1779], ["Ga", 0.6667, 0.1667, 0.1779], ["Ga", 0.8333, 0.5, 0.1779], ["Ga", 0.0, 0.8333, 0.1779], ["Ga", 1.0, 0.3333, 0.1779], ["N", 0.0, 0.5, 0.1925], ["N", 0.1667, 0.8333, 0.1925], ["N", 0.0, 0.0, 0.1925], ["N", 0.1667, 0.3333, 0.1925], ["N", 0.3333, 0.6667, 0.1925], ["N", 0.3333, 0.1667, 0.1925], ["N", 0.5, 0.5, 0.1925], ["N", 0.6667, 0.8333, 0.1925], ["N", 0.5, 0.0, 0.1925], ["N", 0.6667, 0.3333, 0.1925], ["N", 0.8333, 0.6667, 0.1925], ["N", 0.8333, 0.1667, 0.1925], ["Ga", 0.0, 0.5, 0.2372], ["Ga", 0.1667, 0.8333, 0.2372], ["Ga", 0.0, 0.0, 0.2372], ["Ga", 0.1667, 0.3333, 0.2372], ["Ga", 0.3333, 0.6667, 0.2372], ["Ga", 0.3333, 0.1667, 0.2372], ["Ga", 0.5, 0.5, 0.2372], ["Ga", 0.6667, 0.8333, 0.2372], ["Ga", 0.5, 0.0, 0.2372], ["Ga", 0.6667, 0.3333, 0.2372], ["Ga", 0.8333, 0.6667, 0.2372], ["Ga", 0.8333, 0.1667, 0.2372], ["N", 0.1667, 0.6667, 0.2518], ["N", 0.3333, 1.0, 0.2518], ["N", 0.1667, 0.1667, 0.2518], ["N", 0.3333, 0.5, 0.2518], ["N", 0.5, 0.8333, 0.2518], ["N", 0.5, 0.3333, 0.2518], ["N", 0.6667, 0.6667, 0.2518], ["N", 0.8333, 1.0, 0.2518], ["N", 0.6667, 0.1667, 0.2518], ["N", 0.8333, 0.5, 0.2518], ["N", 0.0, 0.8333, 0.2518], ["N", 1.0, 0.3333, 0.2518], ["H", 0.3333, 1.0, 0.2751], ["H", 0.1667, 0.1667, 0.2751], ["H", 0.3333, 0.5, 0.2751], ["H", 0.5, 0.8333, 0.2751], ["H", 0.6667, 0.6667, 0.2751], ["H", 0.6667, 0.1667, 0.2751], ["H", 0.8333, 0.5, 0.2751], ["H", 0.0, 0.8333, 0.2751], ["H", 1.0, 0.3333, 0.2751], ["O", 0.3838, 0.7741, 0.8987], ["Ti", 0.4097, 0.2337, 0.8732], ["Hf", 0.1741, 0.0008, 0.7088], ["O", 0.7433, 0.0436, 0.8166], ["Ti", 0.1438, 0.4775, 0.8187], ["O", 0.531, 0.6993, 0.8528], ["O", 0.5435, 0.0379, 0.957], ["O", 0.1508, 0.1792, 0.7346], ["O", 0.2298, 0.7328, 0.8542], ["O", 0.0694, 0.8547, 0.8404], ["O", 0.248, 0.1977, 0.8951], ["O", 0.8181, 0.1577, 0.6821], ["O", 0.0714, 0.1431, 0.8378], ["O", 0.4194, 0.4765, 0.7857], ["O", 0.4986, 0.4834, 0.6837], ["O", 0.3372, 0.7693, 0.7363], ["Ti", 0.3424, 0.9285, 0.8729], ["O", 0.8221, 0.3217, 0.7859], ["Ti", 0.6681, 0.5097, 0.9295], ["O", 0.7422, 0.579, 0.8388], ["Ti", 0.528, 0.7254, 0.8927], ["O", 0.3162, 0.1844, 0.684], ["O", 0.2999, 0.507, 0.7318], ["Ti", 0.9825, 0.67, 0.933], ["Ti", 0.6643, 0.4835, 0.7099], ["O", 0.0898, 0.3373, 0.7936], ["O", 0.3158, 0.6136, 0.9597], ["Hf", 0.0903, 0.2452, 0.8793], ["Hf", 0.6869, 0.1316, 0.871], ["O", 0.6417, 0.3399, 0.9584], ["O", 0.0039, 0.5197, 0.8265], ["Hf", 0.424, 0.6447, 0.7693], ["O", 0.5984, 0.7242, 0.7992], ["O", 0.2496, 0.8711, 0.7872], ["Ti", 0.3879, 0.9413, 0.7608], ["O", 0.9715, 0.4922, 0.9587], ["Hf", 0.0815, 0.1581, 0.7831], ["O", 0.8595, 0.1863, 0.9571], ["Ti", 0.8335, 0.8666, 0.8985], ["O", 0.0287, 0.8398, 0.7352], ["Hf", 0.1419, 0.0169, 0.925], ["O", 0.3789, 0.551, 0.9013], ["O", 0.1166, 0.7904, 0.9581], ["O", 0.3473, 0.1313, 0.9529], ["Ti", 0.9108, 0.3971, 0.7486], ["O", 0.042, 0.0035, 0.9615], ["Ti", 0.9208, 0.6698, 0.7488], ["O", 0.0582, 0.5912, 0.7445], ["Ti", 0.9796, 0.9499, 0.8336], ["O", 0.1842, 0.8729, 0.6811], ["O", 0.696, 0.285, 0.8482], ["Ti", 0.7224, 0.7744, 0.7115], ["O", 0.9291, 0.648, 0.7894], ["O", 0.4949, 0.0991, 0.8938], ["O", 0.5023, 0.5026, 0.956], ["O", 0.9039, 0.2365, 0.879], ["Hf", 0.1164, 0.7366, 0.8165], ["O", 0.8384, 0.9419, 0.7215], ["O", 0.6082, 0.4023, 0.7968], ["O", 0.8207, 0.8666, 0.8582], ["Ti", 0.5916, 0.8714, 0.8219], ["Hf", 0.786, 0.4447, 0.82], ["O", 0.653, 0.3128, 0.6838], ["Hf", 0.7073, 0.1034, 0.7735], ["O", 0.5157, 0.888, 0.7852], ["O", 0.3354, 0.6823, 0.6831], ["O", 0.0562, 0.539, 0.6823], ["O", 0.532, 0.3397, 0.9085], ["Ti", 0.4835, 0.8275, 0.7061], ["O", 0.8146, 0.482, 0.7291], ["Ti", 0.169, 0.5657, 0.7139], ["O", 0.0274, 0.3634, 0.7254], ["Ti", 0.227, 0.6064, 0.8873], ["O", 0.6887, 0.9383, 0.9016], ["O", 0.6707, 0.6819, 0.9086], ["O", 0.8149, 0.4982, 0.9131], ["O", 0.9617, 0.8113, 0.9117], ["O", 0.1598, 0.324, 0.6824], ["Hf", 0.9252, 0.37, 0.9222], ["O", 0.9881, 0.0517, 0.9027], ["O", 0.231, 0.9192, 0.9026], ["O", 0.7293, 0.6384, 0.7387], ["Hf", 0.972, 0.1537, 0.7125], ["O", 0.8164, 0.636, 0.9581], ["Hf", 0.4501, 0.2523, 0.7727], ["O", 0.2666, 0.1791, 0.7895], ["O", 0.4976, 0.3622, 0.7328], ["O", 0.559, 0.7433, 0.7326], ["O", 0.5104, 0.9895, 0.6795], ["O", 0.3394, 0.0555, 0.7388], ["Ti", 0.6995, 0.0332, 0.94], ["O", 0.5261, 0.9474, 0.8521], ["O", 0.6298, 0.8171, 0.6798], ["O", 0.5294, 0.1241, 0.7792], ["Ti", 0.6582, 0.1516, 0.6992], ["O", 0.8985, 0.1346, 0.7576], ["O", 0.0692, 0.5896, 0.9049], ["Ti", 0.523, 0.1881, 0.9338], ["O", 0.7192, 0.2071, 0.9156], ["O", 0.687, 0.89, 0.9607], ["Hf", 0.5597, 0.542, 0.8225], ["O", 0.2137, 0.3155, 0.9621], ["O", 0.1902, 0.4499, 0.8573], ["Hf", 0.324, 0.357, 0.7089], ["O", 0.1217, 0.3906, 0.9144], ["O", 0.0262, 0.0315, 0.6828], ["O", 0.9589, 0.9556, 0.7939], ["O", 0.7486, 0.2366, 0.7337], ["O", 0.2686, 0.6317, 0.7981], ["O", 0.4378, 0.3747, 0.8498], ["Ti", 0.3211, 0.4736, 0.9417], ["O", 0.5803, 0.9997, 0.7315], ["O", 0.7742, 0.6494, 0.6833], ["O", 0.3457, 0.0718, 0.8501]]}, "definitions": "The barrier for holes is the channel's valence edge less the insulator's, and that for electrons is the insulator's conduction edge less the channel's. By our own rule, the glass's valence edge passes over one filled level for every 20 anions, which in oxides usually puts it 0.2 to 0.7 eV under the highest, and with nitrogen can put it further. Its conduction edge passes over up to as many empty levels that are spread over fewer than ten atoms.", "run_times": ["r²SCAN and HSE06 on the channel's crystal (4 atoms): 11 s on 16 vCPUs (Intel Xeon).", "melt, quench and vibrations of the glass with PET-MAD, 6 runs (105 atoms): 894 to 1,101 s each on 4 vCPUs (Intel Xeon).", "r²SCAN relaxation of the glass in the DFT code, 6 runs (105 atoms): 194 to 494 s each on 16 vCPUs (AMD EPYC).", "levels of the glass in the DFT code, once with HSE06 and twice with dielectric-dependent PBE0, 6 runs (105 atoms): 345 to 821 s each on 16 vCPUs (AMD EPYC, Intel Xeon).", "melt and quench of the insulator on the channel with PET-MAD, 10 runs (282 atoms): 1,257 to 3,407 s each on 16 vCPUs (AMD EPYC).", "r²SCAN relaxation of the stack in the DFT code, 10 runs (372 atoms): 469 to 1,020 s each on 16 vCPUs (AMD EPYC, Intel Xeon)."]}